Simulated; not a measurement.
{"formula": "AlTi4N2S", "space_group": "P-6m2", "property": "relaxed structure and formation energy", "method": {"name": "r²SCAN", "program": "dft", "known_error": "On compounds other than oxides and halides in our tests, it missed measured formation enthalpies by 0.06 eV per atom and volumes by 1.6% on average. Its competing phases and elements may have used any of our builds. Put on one zero, their energies agreed within 0.13 meV per atom in nine of ten, but about one magnetic run in fifty ended in another state."}, "notes": ["A learned potential took the relaxation's first steps, and DFT finished it. No distortion of lower symmetry was looked for, except any that an order of spins or orbitals brings, so the crystal may be unstable against one.", "The hull is built from a list of measured and predicted phases of these elements, in the same method. Most of those were relaxed by a learned potential and then loosely by DFT, which in a few left the potential's cell as it was.", "In our tests the cohesive energies of 22 transition metals missed by 0.4 eV per atom on average, and a compound carries its elements' errors in proportion.", "The states at the Fermi level are averaged over about 0.1 eV.", "A label such as Ti1 counts that element's sites, in the structure's order.", "Our list of phases has no other structure of this formula, so none was compared."], "values": {"formation_energy_eV_per_atom": -1.499, "energy_above_hull_meV_per_atom": 56, "cohesive_energy_eV_per_atom": 5.86, "band_gap_eV": 0.0, "states_at_fermi_level_per_eV_per_atom": 0.54, "unenhanced_sommerfeld_coefficient_mJ_per_K2_per_mol_of_atoms": 1.27, "density_g_per_cm3": 4.58, "volume_Å3_per_atom": 12.63, "magnetic_order": "none", "list_of_orders": [{"order": "parallel spins", "energy_meV_per_magnetic_atom": -0.8}, {"order": "no moments", "energy_meV_per_magnetic_atom": 0}], "dimensions_of_bonding": 3, "is_polar": false, "nearest_neighbours_Å": {"Ti–N": 2.08, "Ti–S": 2.46, "Al–Ti": 2.85}, "neighbours": {"Al": "6 Ti at 2.85 Å and 6 Al at 3.08 Å [anticuboctahedron]", "Ti1": "3 N at 2.12 Å, 3 S at 2.46 Å and 10 Ti (3 at 2.86, 6 at 3.08 and 1 at 3.40 Å) [TiN₃S₃ octahedron, angles 77 to 94°]", "Ti2": "3 N at 2.08 Å, 3 Al at 2.85 Å and 9 Ti (3 at 2.86 and 6 at 3.08 Å)", "N": "6 Ti (3 at 2.08 and 3 at 2.12 Å)", "S": "6 Ti at 2.46 Å"}, "lowest_mixture_of_other_formulas": [{"formula": "AlTi4N3", "space_group": "P6_3/mmc", "share_of_atoms": 0.5, "formation_energy_eV_per_atom": -1.639, "structure_is_from": "the Materials Project"}, {"formula": "TiS", "space_group": "P-6m2", "share_of_atoms": 0.25, "formation_energy_eV_per_atom": -1.651, "structure_is_from": "the Materials Project"}, {"formula": "Ti2AlN", "space_group": "P6_3/mmc", "share_of_atoms": 0.25, "formation_energy_eV_per_atom": -1.288, "structure_is_from": "the Materials Project"}], "energy_above_that_mixture_meV_per_atom": 56}, "structure": {"cell": {"a": 3.077, "c": 12.328}, "sites": [["Al", "1a", 0, 0, 0], ["Ti", "2g", 0, 0, 0.3619], ["Ti", "2h", "1/3", "2/3", 0.1803], ["N", "2i", "2/3", "1/3", 0.2685], ["S", "1d", "1/3", "2/3", 0.5]], "relaxed_in": "r²SCAN", "before_relaxation": {"source": "a calculated one from the Open Quantum Materials Database", "space_group": "P-6m2", "cell": {"a": 3.083, "c": 12.324}, "sites": [["Al", "1a", 0, 0, 0], ["Ti", "2g", 0, 0, 0.3616], ["Ti", "2h", "1/3", "2/3", 0.1792], ["N", "2i", "2/3", "1/3", 0.2673], ["S", "1d", "1/3", "2/3", 0.5]]}}, "notes_on_the_results": {"notes": ["Through its 3 N and 3 S, Ti1 shares a face with 1 Ti, edges with 9 Ti, and corners with 9 Ti (Ti–N/S–Ti 138 to 178°). Through its 3 N, Ti2 shares edges with 3 Ti, and corners with 9 Ti (Ti–N–Ti 95 to 178°). That count leaves out Al.", "The formation energy is relative to fcc Al, ω-Ti (lower in r²SCAN than its usual form), N₂ molecules and orthorhombic S₈.", "This is the lowest state found from seven collinear starts. The list's distances and energies, per magnetic atom, are from rougher runs with fewer k-points, on the structure relaxed from parallel spins. With the two compared states relaxed and with the full k-points, the lowest of them loses its moments. The atoms that count as magnetic here are half of the Ti."]}, "run_times": {"relaxation_and_ground_state": ["The learned potential PET-MAD, first guess at the structure, which DFT may not use (8 atoms): 10 s on 4 vCPUs (AMD EPYC).", "r²SCAN single point, 13 runs: from 7 s (8 atoms, 432 k-points, light settings) to 42 s (8 atoms, 1,024 k-points, spin-polarised) on 4 vCPUs (AMD EPYC), summing to 4.5 min.", "r²SCAN single point, 2 runs (16 atoms, 288 k-points, spin-polarised, light settings): 31 s each on 16 vCPUs (AMD EPYC).", "r²SCAN relaxation (8 atoms, 432 k-points, 6 steps): 16 s on 4 vCPUs (AMD EPYC).", "r²SCAN relaxation (8 atoms, 1,024 k-points, 5 steps): 12 s on 16 vCPUs (AMD EPYC).", "r²SCAN single point with band energies (8 atoms, 676 k-points, bands at 204 k-points): 17 s on 4 vCPUs (AMD EPYC).", "Together these used 41 vCPU-minutes."]}}